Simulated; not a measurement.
{"formula": "C13H19N3O5", "space_group": "P2_1", "property": "effective masses", "method": {"name": "r²SCAN+rVV10 without spin–orbit coupling or phonons, as the bare bands' conductivity masses, averaged over each edge's carriers at 300 K", "program": "The DFT code and BoltzTraP2 26.3.1"}, "notes": ["A carrier's mass is the harmonic mean over directions.", "The distance to the next band is the least at one k-point, among the states within 0.1 eV of the edge.", "Values are capped at 50 mₑ. A heavier mass is only rough, and the interpolation's noise can make it far too light.", "Coordinates of k are in the reciprocal axes of the conventional cell.", "The remaining notes are on the crystal's structure and ground state.", "In a crystal of molecules, the gap in r²SCAN+rVV10 was typically 35 to 45% narrower than by G₀W₀ in our tests."], "structure": {"cell": {"a": 5.677, "b": 7.917, "c": 14.778, "beta": 94.55}, "sites": [["C", "2a", -0.0014, -0.0058, 0.1445], ["C", "2a", -0.0064, 0.0125, 0.0511], ["C", "2a", 0.0042, 0.9003, 0.7554], ["C", "2a", 0.0827, 0.0172, 0.8351], ["C", "2a", 0.1654, 0.5, 0.3113], ["C", "2a", 0.1858, 0.9107, 0.1939], ["C", "2a", 0.1783, 0.9433, 1.0053], ["C", "2a", 0.1999, 0.7068, 0.6568], ["C", "2a", 0.2298, 0.9369, 0.9118], ["C", "2a", 0.3718, 0.8422, 0.1508], ["C", "2a", 0.3646, 0.858, 0.0567], ["C", "2a", 0.4339, 0.6654, 0.6189], ["C", "2a", 0.439, 0.8491, 0.9103], ["H", "2a", 0.0772, 0.5696, 0.1395], ["H", "2a", 0.0924, 0.2922, 0.2202], ["H", "2a", 0.0923, 0.9543, 0.5439], ["H", "2a", 0.1522, 0.5778, -0.0143], ["H", "2a", 0.1457, 0.5446, 0.82], ["H", "2a", 0.0849, 0.968, 0.4404], ["H", "2a", 0.1812, 0.8971, 0.2667], ["H", "2a", 0.1745, 0.1252, 0.8072], ["H", "2a", 0.178, 0.1848, 0.6198], ["H", "2a", 0.2885, 0.5961, 0.4888], ["H", "2a", 0.3377, 0.4334, 0.5644], ["H", "2a", 0.3624, 0.9069, 0.7199], ["H", "2a", 0.3354, 0.232, 0.9878], ["H", "2a", 0.4487, 0.1702, 0.6486], ["H", "2a", 0.4482, 0.1056, 0.3285], ["H", "2a", 0.4589, 0.3169, 0.1458], ["H", "2a", 0.5139, 0.7761, 0.189], ["H", "2a", 0.4368, 0.0191, 0.4823], ["H", "2a", 0.4802, 0.28, 0.4024], ["O", "2a", 0.0193, 0.6226, 0.6383], ["O", "2a", 0.0879, 0.56, 0.3822], ["O", "2a", 0.1705, 0.9111, 0.4919], ["O", "2a", 0.3285, 0.2433, 0.6172], ["O", "2a", 0.372, 0.5206, 0.2889], ["N", "2a", 0.209, 0.8388, 0.7131], ["N", "2a", 0.3997, 0.5488, 0.5416], ["N", "2a", 0.4826, 0.3009, 0.0035]], "relaxed_in": "r²SCAN+rVV10", "starting_structure": "a measured one from the Crystallography Open Database"}, "values": {"electron_mass_mₑ": 11, "electron_masses_by_direction_mₑ": {"along b": 7.0, "along a": 8.2, "normal to the ab plane": "over 50"}, "electron_density_of_states_mass_mₑ": 13, "effective_density_of_conduction_states_at_300_K_per_cm3": 1.1e+21, "conduction_bottom_at": "near k = (0.21, 0, 0.21)", "distance_to_the_next_conduction_band_eV": 0.0, "hole_mass_mₑ": 4.7, "hole_masses_by_direction_mₑ": {"along a": 2.7, "along b": 3.9, "normal to the ab plane": "over 50"}, "hole_density_of_states_mass_mₑ": 4.3, "effective_density_of_valence_states_at_300_K_per_cm3": 2.3e+20, "valence_top_at": "zone-boundary point k = (0, 0, 0.5)", "distance_to_the_next_valence_band_eV": 0.11}, "ground_state": {"method": "r²SCAN+rVV10", "program": "dft", "energy_above_hull_meV_per_atom": 123, "magnetic_order": "none"}, "notes_on_the_results": {"notes": ["Electrons, whose edge lies at a point near k = (0.21, 0, 0.21): 7.05 mₑ along b, 8.20 along a and 1500 normal to the ab plane, with a harmonic mean of 11.3. Their density-of-states mass, with all bands and valleys, is 12.6 mₑ. At the edge's own wavevector, the next band lies 0.21 eV higher. Among the states within 0.1 eV of the edge, that vertical distance falls to zero.", "Holes, whose edge lies at the zone-boundary point k = (0, 0, 0.5): 2.67 mₑ along a, 3.86 along b and 950 normal to the ab plane, with a harmonic mean of 4.73. Their density-of-states mass, with all bands and valleys, is 4.34 mₑ. At the edge's own wavevector, the next band lies 0.33 eV lower. Among the states within 0.1 eV of the edge, that vertical distance falls to about 0.11 eV.", "The remaining notes are on the crystal's structure and ground state.", "Its volume ends 7% smaller than in the measured structure from which it began. The calculation leaves out thermal and zero-point expansion."], "on_the_method": {"known_error": "We have no test on crystals of molecules or on bands as narrow as its electrons' and holes', whose masses depend strongly on the functional, and whose real carriers often hop as small polarons."}}, "run_times": {"this_property": ["r²SCAN+rVV10 single point with band energies, 6 runs (80 atoms, 16 k-points): from 20 s (bands at 30 k-points) to 5.7 min (bands at 320 k-points) on 16 vCPUs, summing to 14 min.", "BoltzTraP2, band interpolation and Boltzmann transport (80 atoms, 4 bands, 438 irreducible k-points): 3 s on 4 vCPUs (AMD EPYC).", "Together these used 3.7 vCPU-hours."]}}